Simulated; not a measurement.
{"material": "amorphous SiO₂/largely crystalline HfO₂ with an oxide layer of 75% Rb and 25% Y", "family": "dipole layers between amorphous silica and largely crystalline hafnia", "design": {"dopant": "Rb", "codopant": "Y", "share": 25}, "added_cations_1e14_per_cm2": {"Rb": 5.44, "Y": 1.81}, "method": "Learned potentials made this structure. NEP89 quenched the two films, and PET-MAD relaxed them, and then, with every mass set to 25 u, melted the middle of the stack at 5000 K, held it at 3200 K for 4.5 ps, cooled it to 1400 K in 9 ps and then to 100 K, and relaxed it. r²SCAN at 500 eV (PAW, Γ point, dipole correction) then relaxed it for up to 12 steps, towards 0.12 eV/Å. Atoms tagged 0 stayed where the potentials put them, and those tagged 2 moved as one body. The undoped stacks' and crystalline oxides' values were calculated beforehand in the DFT code, with the same PAW files. A threshold shift is the vacuum step of a blank, which is the same stack with a layer of HfO₂, less this stack's.", "check_against_measurements": "This method missed its check: for six elements, differences between mean shifts were 0.32 V off, where 0.25 was allowed and predicting no change gives 0.44. That supports a large change's direction, and not its size. The other quantities are unchecked. No measured shift was compared for Rb. Measured with Y alone, in other stacks: −0.14 V for 0.1 nm of its oxide, and −0.22 V for 0.7 nm (Zheng et al., IEEE Transactions on Electron Devices, 2022).", "limits": "There is no silicon channel, gate metal or fixed charge, and the layer was put at the interface by hand. The potentials have no explicit long-range electrostatics. PET-MAD's energies favour large dipoles more than r²SCAN's do, so it probably exaggerates differences between layers. The slab's free faces can set its gap. The melt's height is fixed by an assumed volume for each oxide, which the added thickness mostly repeats.", "note": "This is one small glass. Its step scatters from glass to glass by 0.6 to 1.2 V, depending on the layer, so only the mean of many is a prediction. A state's shares are as the DFT code divides it among the atoms, and another division would give other shares.", "zero_of_the_shifts": "The blank only adds HfO₂ to HfO₂, which should shift nothing, yet its vacuum step lies 0.26 ± 0.05 V from that of the stack with no layer, for an unknown cause. So the zero of these shifts is unsure by about that much, and those from the blank were mostly more negative than the measured ones.", "threshold_shift_of_all_cells_V": {"mean": -1.668, "standard_error": 0.107, "cells": 122, "mean_from_the_stack_with_no_layer": -1.406}, "r2SCAN": {"vacuum_step_hafnia_less_silica_eV": 2.439, "slab_gap_eV": 1.86, "highest_filled_state_shares": {"Si": 0.0, "O": 0.95, "Hf": 0.05, "Y": 0.0, "Rb": 0.0}, "lowest_empty_state_shares": {"Si": 0.27, "O": 0.7, "Hf": 0.0, "Y": 0.0, "Rb": 0.03}, "threshold_shift_V": -3.857, "largest_force_left_eV_per_angstrom": 5.284, "dopants": {"Rb": {"effective_coordination_number": 4.94, "oxygen_bond_angstrom": 2.845, "share_of_its_oxygens_on_Si": 0.67, "share_of_its_oxygens_on_Hf": 0.42}, "Y": {"effective_coordination_number": 5.68, "oxygen_bond_angstrom": 2.268, "share_of_its_oxygens_on_Si": 0.1, "share_of_its_oxygens_on_Hf": 0.9}}, "Si_O_Si_bridges": 45, "oxygens_on_one_Si": 6, "O_O_bonds": 0}, "structure_from_the_learned_potentials": {"cell_angstrom": [10.5, 10.5, 29.0], "elements": "Si O O Si Si Si Si O O Si Si O Si O O O O O O Si O O Si O O O O Si O Si O Si O O O O O O Si O O O Si O Si O Si Si O Si O Si Si O O Si O O O O O O O Si O Si O O O O O O O O O Hf Hf Hf O O O Hf O Hf O Hf O Hf Hf Hf O O O Hf O O Hf Hf O O Hf Hf O O O Hf O O Hf O O Hf O O O O O Hf Hf O O Hf O O Hf O O Hf Hf O O O O O O O O O O O Hf O O O O Y O Rb Y O Rb O Rb Rb Rb Rb O O", "tags": "00011000001101010111011001100101111101110100111110001101111001001010101012121222221222212211211211212121112211121121212211221222211121121121112211111111111111", "positions_angstrom": [[0.76, 0.581, 5.763], [4.452, 4.374, 7.929], [8.65, 3.185, 6.652], [4.152, 3.939, 12.077], [9.544, 5.974, 12.199], [4.683, 7.5, 6.462], [5.706, 1.906, 5.855], [0.191, 9.733, 6.469], [2.17, 0.05, 5.11], [8.631, 1.666, 6.063], [5.927, 8.423, 9.776], [4.502, 7.688, 10.209], [9.533, 9.768, 7.612], [0.805, 2.903, 13.633], [4.379, 6.017, 5.849], [0.996, 3.8, 11.045], [1.183, 1.844, 6.688], [3.102, 10.494, 11.854], [9.105, 4.631, 11.273], [9.71, 0.44, 10.463], [5.341, 3.475, 5.591], [5.641, 9.816, 8.935], [10.046, 3.691, 10.305], [3.704, 10.429, 7.365], [3.813, 7.754, 7.818], [5.766, 0.563, 11.589], [10.179, 7.195, 11.141], [9.352, 4.511, 7.256], [2.787, 3.875, 5.952], [1.275, 4.119, 12.671], [4.206, 8.718, 5.472], [1.382, 1.782, 14.762], [9.993, 10.05, 9.137], [8.459, 6.454, 13.188], [1.18, 0.334, 13.836], [7.134, 9.871, 13.563], [7.197, 1.58, 5.312], [6.685, 8.712, 11.16], [3.224, 4.376, 9.047], [9.828, 2.047, 10.236], [8.646, 0.603, 7.305], [3.93, 4.058, 10.427], [1.56, 3.396, 6.899], [2.054, 3.38, 8.445], [3.203, 7.389, 9.267], [2.82, 4.541, 12.804], [0.862, 8.261, 11.098], [4.262, 1.042, 11.355], [1.892, 8.205, 9.852], [7.62, 7.162, 7.611], [9.89, 1.242, 5.07], [4.726, 0.668, 8.395], [7.014, 10.078, 12.032], [3.983, 2.326, 12.236], [8.622, 8.436, 7.608], [1.712, 10.102, 12.55], [6.895, 7.214, 9.092], [4.079, 1.298, 9.728], [5.52, 4.539, 12.506], [9.582, 4.357, 8.852], [0.354, 4.46, 6.62], [1.621, 8.456, 12.538], [4.675, 0.869, 5.135], [4.265, 4.461, 6.304], [8.37, 0.179, 11.26], [3.661, 10.243, 5.74], [2.633, 5.881, 9.183], [8.454, 5.859, 7.027], [0.398, 5.448, 12.98], [5.608, 1.663, 7.472], [0.471, 10.074, 11.304], [6.298, 7.531, 6.724], [10.223, 3.443, 18.229], [6.597, 1.629, 23.928], [7.415, 7.077, 18.166], [5.159, 1.628, 22.402], [6.151, 1.644, 18.407], [10.414, 5.123, 22.398], [6.271, 10.377, 22.116], [9.042, 5.122, 23.866], [3.745, 6.883, 21.923], [10.409, 1.628, 22.399], [7.65, 1.633, 19.965], [5.156, 8.629, 22.408], [3.743, 10.381, 21.92], [7.744, 10.376, 23.5], [9.003, 3.368, 21.915], [3.537, 6.918, 19.84], [7.747, 6.876, 23.501], [7.748, 3.373, 23.498], [2.39, 5.127, 19.737], [5.669, 1.901, 16.468], [3.786, 8.633, 23.88], [0.961, 5.092, 18.32], [7.358, 10.326, 18.174], [8.997, 6.878, 21.916], [3.504, 10.408, 19.78], [8.745, 10.426, 19.771], [1.345, 8.628, 23.927], [10.217, 5.164, 20.212], [2.494, 6.878, 23.505], [8.774, 3.395, 19.698], [6.28, 3.376, 22.107], [10.177, 1.599, 20.133], [4.958, 5.142, 16.258], [3.437, 3.302, 19.843], [1.031, 3.376, 22.107], [6.603, 5.124, 23.928], [0.889, 1.571, 18.377], [4.818, 3.336, 18.445], [4.782, 7.121, 18.186], [2.496, 3.376, 23.502], [1.952, 5.218, 16.485], [2.244, 7.175, 18.14], [1.023, 6.878, 22.114], [4.916, 8.588, 20.306], [1.021, 10.379, 22.114], [8.811, 6.844, 19.735], [2.492, 10.379, 23.504], [9.038, 8.628, 23.871], [2.367, 8.658, 20.172], [6.239, 8.676, 18.731], [3.787, 1.628, 23.877], [3.752, 3.374, 21.919], [3.504, 6.531, 16.568], [6.272, 6.879, 22.117], [1.35, 5.125, 23.928], [10.408, 8.628, 22.4], [5.163, 5.125, 22.404], [7.443, 3.312, 18.105], [10.093, 10.273, 18.225], [10.169, 8.608, 20.277], [8.994, 10.378, 21.914], [4.855, 5.252, 20.273], [4.87, 1.583, 20.242], [6.598, 8.627, 23.93], [2.1, 10.325, 18.191], [7.663, 8.659, 20.145], [1.345, 1.631, 23.929], [10.251, 6.883, 18.2], [0.942, 8.684, 18.728], [2.307, 1.587, 19.995], [3.791, 5.127, 23.872], [9.037, 1.623, 23.873], [4.87, 10.285, 18.307], [6.173, 5.169, 18.411], [3.425, 7.75, 15.169], [7.27, 4.012, 14.816], [3.886, 3.22, 16.433], [7.723, 5.144, 19.967], [0.303, 7.266, 15.124], [2.94, 1.981, 14.931], [4.563, 10.224, 15.314], [8.563, 0.335, 15.77], [5.708, 7.138, 13.468], [6.66, 4.401, 9.965], [2.266, 3.116, 18.052], [0.56, 1.622, 16.112]]}, "structure_after_r2SCAN": {"cell_angstrom": [10.5, 10.5, 29.0], "elements": "Si O O Si Si Si Si O O Si Si O Si O O O O O O Si O O Si O O O O Si O Si O Si O O O O O O Si O O O Si O Si O Si Si O Si O Si Si O O Si O O O O O O O Si O Si O O O O O O O O O Hf Hf Hf O O O Hf O Hf O Hf O Hf Hf Hf O O O Hf O O Hf Hf O O Hf Hf O O O Hf O O Hf O O Hf O O O O O Hf Hf O O Hf O O Hf O O Hf Hf O O O O O O O O O O O Hf O O O O Y O Rb Y O Rb O Rb Rb Rb Rb O O", "tags": "00011000001101010111011001100101111101110100111110001101111001001010101012121222221222212211211211212121112211121121212211221222211121121121112211111111111111", "positions_angstrom": [[0.76, 0.581, 5.763], [4.452, 4.374, 7.929], [8.65, 3.185, 6.652], [4.209, 3.864, 12.029], [9.676, 6.075, 12.034], [4.683, 7.5, 6.462], [5.706, 1.906, 5.855], [0.191, 9.733, 6.469], [2.17, 0.05, 5.11], [8.631, 1.666, 6.063], [5.981, 8.456, 9.753], [4.586, 7.698, 10.2], [9.533, 9.768, 7.612], [0.856, 2.936, 13.097], [4.379, 6.017, 5.849], [1.167, 4.124, 10.766], [1.183, 1.844, 6.688], [3.514, 10.215, 12.178], [9.238, 4.63, 11.263], [9.984, 0.453, 10.504], [5.341, 3.475, 5.591], [5.664, 9.823, 8.895], [10.172, 3.73, 10.254], [3.704, 10.429, 7.365], [3.813, 7.754, 7.818], [5.974, 0.818, 11.407], [10.277, 7.303, 11.026], [9.352, 4.511, 7.256], [2.787, 3.875, 5.952], [1.379, 4.323, 12.414], [4.206, 8.718, 5.472], [1.469, 2.137, 14.461], [10.114, 10.119, 9.097], [8.497, 6.499, 12.954], [1.44, 0.459, 13.889], [7.228, 10.097, 13.424], [7.197, 1.58, 5.312], [6.746, 8.807, 11.099], [3.244, 4.364, 9.077], [10.071, 2.084, 10.288], [8.646, 0.603, 7.305], [4.047, 3.972, 10.382], [1.56, 3.396, 6.899], [2.054, 3.38, 8.445], [3.246, 7.414, 9.298], [2.936, 4.66, 12.642], [0.912, 8.456, 11.127], [4.317, 0.944, 11.365], [2.004, 8.262, 9.916], [7.62, 7.162, 7.611], [9.89, 1.242, 5.07], [4.726, 0.668, 8.395], [7.138, 10.213, 11.886], [3.921, 2.258, 12.166], [8.622, 8.436, 7.608], [2.259, 9.82, 13.08], [6.926, 7.227, 9.097], [3.933, 1.113, 9.741], [5.555, 4.378, 12.563], [9.582, 4.357, 8.852], [0.354, 4.46, 6.62], [1.588, 8.336, 12.594], [4.675, 0.869, 5.135], [4.265, 4.461, 6.304], [8.554, 0.202, 11.19], [3.661, 10.243, 5.74], [2.716, 5.89, 9.244], [8.454, 5.859, 7.027], [0.512, 5.615, 12.878], [5.608, 1.663, 7.472], [0.697, 10.171, 11.335], [6.298, 7.531, 6.724], [10.237, 4.635, 17.588], [6.668, 2.837, 23.306], [7.468, 8.306, 17.483], [5.229, 2.836, 21.78], [6.193, 2.85, 17.777], [10.485, 6.331, 21.776], [6.342, 11.585, 21.493], [9.112, 6.33, 23.244], [3.816, 8.091, 21.3], [10.48, 2.835, 21.777], [7.689, 2.843, 19.358], [5.227, 9.837, 21.785], [3.814, 11.589, 21.297], [7.815, 11.584, 22.878], [9.074, 4.576, 21.292], [3.617, 8.104, 19.215], [7.818, 8.084, 22.878], [7.818, 4.581, 22.876], [2.45, 6.319, 19.14], [5.719, 3.084, 15.85], [3.856, 9.841, 23.258], [0.997, 6.262, 17.766], [7.398, 11.529, 17.548], [9.068, 8.086, 21.293], [3.554, 11.588, 19.176], [8.755, 11.626, 19.199], [1.416, 9.836, 23.305], [10.267, 6.348, 19.582], [2.565, 8.086, 22.882], [8.803, 4.606, 19.085], [6.351, 4.584, 21.484], [10.221, 2.816, 19.523], [4.773, 6.414, 15.562], [3.49, 4.496, 19.218], [1.101, 4.583, 21.485], [6.673, 6.332, 23.305], [0.916, 2.74, 17.794], [4.828, 4.556, 17.772], [4.785, 8.355, 17.463], [2.567, 4.584, 22.879], [1.869, 6.501, 15.85], [2.29, 8.369, 17.533], [1.094, 8.086, 21.492], [4.972, 9.772, 19.668], [1.092, 11.587, 21.491], [8.841, 8.054, 19.124], [2.563, 11.587, 22.882], [9.108, 9.836, 23.248], [2.426, 9.836, 19.585], [6.269, 9.878, 18.085], [3.858, 2.836, 23.254], [3.823, 4.582, 21.296], [3.381, 7.778, 15.872], [6.343, 8.087, 21.494], [1.421, 6.333, 23.305], [10.479, 9.836, 21.778], [5.234, 6.333, 21.781], [7.473, 4.522, 17.485], [10.128, 11.406, 17.731], [10.212, 9.765, 19.692], [9.064, 11.586, 21.291], [4.938, 6.491, 19.615], [4.921, 2.805, 19.607], [6.668, 9.835, 23.308], [2.138, 11.489, 17.626], [7.693, 9.845, 19.512], [1.415, 2.839, 23.306], [10.28, 8.09, 17.6], [0.981, 9.858, 18.165], [2.368, 2.782, 19.377], [3.861, 6.335, 23.25], [9.108, 2.83, 23.25], [4.914, 11.487, 17.697], [6.207, 6.385, 17.722], [3.241, 9.034, 14.329], [7.862, 4.255, 14.489], [3.931, 4.343, 15.77], [7.756, 6.361, 19.303], [-0.529, 7.705, 14.942], [2.93, 2.649, 14.78], [4.97, 11.3, 14.831], [8.858, 0.675, 15.333], [5.947, 7.226, 13.314], [6.762, 4.198, 9.976], [2.257, 4.34, 17.431], [0.471, 2.396, 15.693]]}, "run_times": ["melt and quench of 2 cells with the learned potential PET-MAD, 64 runs (158 atoms): 3,027 to 5,849 s each on 4 vCPUs (AMD EPYC).", "r²SCAN relaxation, 123 runs (158 atoms): 144 to 1,060 s each on 16 vCPUs (AMD EPYC, Intel Xeon).", "HSE06 single point, 4 runs (158 atoms): 428 to 952 s each on 16 vCPUs (AMD EPYC, Intel Xeon)."]}